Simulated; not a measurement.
{"formula": "Nb2RhPt6", "space_group": "C2/m", "property": "Bader charges", "method": {"name": "r²SCAN, with Bader's analysis of the density", "program": "our DFT code", "known_error": "In our tests on over 100 crystals, our DFT code's and VASP's mean charges of an element differed by 0.01 e in the median, and by about 0.3 e at most, in perchlorates, where our DFT code's match a calculation with all the electrons."}, "notes": ["Sites are numbered by element in the order of the structure's list, and are given only where an element's atoms differ by 0.05 e or more.", "A Bader charge is not an oxidation state: in a salt it's usually smaller, and in an alloy it also counts how the atoms share the space.", "Our own script averages the atoms' charges, and gives any maximum of the density on a bond between two like atoms of a non-metal or metalloid to those atoms.", "Electrons between the atoms, as in an electride, count as an atom's unless the density has a maximum there.", "The values leave out spin–orbit coupling."], "structure": {"cell": {"a": 11.994, "b": 3.897, "c": 6.286, "beta": 108.4}, "sites": [["Nb", "4i", 0.4411, 0, 0.6797], ["Rh", "2a", 0, 0, 0], ["Pt", "4i", 0.1023, 0, 0.6662], ["Pt", "4i", 0.2188, 0, 0.3384], ["Pt", "4i", 0.3353, 0, 0.9952]], "relaxed_in": "r²SCAN", "starting_structure": "a calculated one from the Alexandria database"}, "values": {"mean_charges_e": {"Nb": 1.64, "Rh": -0.23, "Pt": -0.51}, "charges_of_unlike_sites_e": {"Pt1": -0.62, "Pt2": -0.48, "Pt3": -0.42}, "mean_basin_volumes_Å3": {"Nb": 11.7, "Rh": 14.4, "Pt": 16.9}}, "ground_state": {"method": "r²SCAN", "program": "our DFT code", "energy_above_hull_meV_per_atom": 37, "magnetic_order": "none"}, "run_times": {"this_property": ["Our DFT code, r²SCAN single point with Bader charges (9 atoms, 720 k-points): 19 s on 16 vCPUs (AMD EPYC)."]}}